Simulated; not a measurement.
{"property": "migration barrier of a dopant or an impurity", "host": "ZnSe", "host_structure": "zinc-blende", "guest": "In", "defect": "interstitial In", "charge": 1, "unpaired_electrons": 0, "choice_of_charge": "A rough first look in r²SCAN tried the charges +3 and +1. This one was taken as the lowest of those over part of the gap. It needn't be the stable one at a given Fermi level.", "definition": "The highest point of the lowest path that was found on which the guest can travel without end in at least one direction, counted from the defect's lowest form (a form is a relaxed local minimum), at a fixed charge and spin. As for diffusion in equilibrium, the path needn't pass through that form, though a guest that starts there has to get out of it first. The guest may take a host atom's site while that atom stays beside it (within 3.3 Å for the lowest form, unless the path has a lower one, and about 4.7 Å on the way, or 0.3 Å more in the larger cell). It leaves out the energy to form the defect, and any trapping at others.", "method": "Plane-wave PAW DFT in our DFT code, on the host's r²SCAN lattice, with the supercell fixed and all atoms free. Forms were relaxed from many starts and joined by climbing-image elastic bands, in r²SCAN at 420 eV, in 64 sites with 2×2×2 k-points. The search then went on from its low forms and hops in 128 sites with one mean-value k-point. In all it took 125 relaxations and 87 bands in r²SCAN. r²SCAN's barrier is from single points on the deciding structures, at 520 eV with 2×2×2 k-points. HSE06's adds to each of those the change from r²SCAN to HSE06 in the 64-site cell, where both relaxed the forms and the bands. HSE06 had no search of its own. The barrier has no spin polarisation. Single points at 420 eV, with the searches' k-points, then tested the lowest form and the highest saddle against r²SCAN's triplet and, if that lay under 2.5 eV above, against a start with opposite spins. Warnings about magnetism can come from those. A charged cell has a uniform background, and no correction, which would nearly cancel in a barrier. There is no zero-point, thermal, spin–orbit or added dispersion term.", "known_errors": "Against measured barriers of interstitials, r²SCAN missed 13 in covalent semiconductors, mostly silicon, by 0.11 eV on average (at worst 0.75 too low); 5 of H, Li and He in TiO₂, SnO₂ and In₂O₃ by 0.42 eV on average (at worst 1.15 too low); and 10 loosely measured ones, most in nitrides, by 0.43 eV on average (at worst 1.15 too low). HSE06 did about as well. None was of a halogen or in HfO₂, ZrO₂ or Al₂O₃, and a measured barrier can include trapping or be along a harder direction. The search can miss a lower form or path. A second one, with other random starts and twice the effort, moved 3 of 97 barriers by over 0.1 eV. VASP, on the same structures, came within 0.02 eV of 18 r²SCAN barriers of closed-shell defects in hosts with a gap, on average, and 0.11 at worst.", "migration_barrier_eV": {"r2SCAN": 0.48, "HSE06": 0.35}, "r2SCAN_barrier_is_for_travel": "in all three dimensions", "directions": {"about": "These are r²SCAN's as relaxed, and those by extent count from form A. Directions and planes are in the conventional cell, and stand for their equivalents, which together may span more dimensions than one path does. All but the lowest had a lighter search, and so are upper bounds.", "r2SCAN_barriers_by_extent_of_travel_eV": {"in all three dimensions": 0.42}, "if_it_never_rests_on_a_host_site": {"r2SCAN_barrier_eV": 0.29, "from_a_form_whose_r2SCAN_energy_is_eV": 0.13, "which_is": "In between the sites. Nearest to the guest are 4 Zn at 2.68 Å and 6 Se at 2.96 to 2.98 Å."}}, "path": {"about": "Structures and energies here are r²SCAN's as relaxed, before the final single points, and energies count from form A. A letter stands for all of a form's copies by symmetry, and a hop may be taken either way. Up to five of the lowest forms are listed, with those on the path. Other atoms than those named may lie well off their sites.", "forms": {"A": {"r2SCAN_energy_eV": 0.0, "is": "In 0.5 Å from a site of Zn, with a displaced Zn atom 2.5 Å from it. Nearest to the guest are 1 Zn at 2.54 Å and 4 Se at 2.69 to 2.74 Å."}, "B": {"r2SCAN_energy_eV": 0.13, "is": "In between the sites. Nearest to the guest are 4 Zn at 2.68 Å and 6 Se at 2.96 to 2.98 Å."}, "C": {"r2SCAN_energy_eV": 0.15, "is": "In between the sites. Nearest to the guest are 4 Zn at 2.68 to 2.80 Å, 1 Se at 2.71 Å, 4 Se at 2.99 to 3.06 Å and 1 Se at 3.34 Å."}, "D": {"r2SCAN_energy_eV": 0.37, "is": "In on a site of Zn, with a displaced Zn atom 2.5 Å from it. Nearest to the guest are 1 Zn at 2.48 Å and 3 Se at 2.63 to 2.70 Å."}, "E": {"r2SCAN_energy_eV": 0.71, "is": "In between the sites. Nearest to the guest are 4 Se at 2.73 to 2.75 Å and 6 Zn at 2.84 to 3.05 Å."}}, "hops": [{"hop": 1, "between": ["B", "C"], "largest_moves": "Zn by 0.7 Å and In by 0.4 Å", "r2SCAN_energies_along_it_eV": [0.13, 0.14, 0.16, 0.16, 0.16]}, {"hop": 2, "between": ["C", "C"], "largest_moves": "In by 3.3 Å", "r2SCAN_energies_along_it_eV": [0.15, 0.19, 0.26, 0.38, 0.42, 0.41, 0.42, 0.37, 0.26, 0.19, 0.15], "is_the_highest": true}], "a_sequence_of_hops_that_repeats": [1, 2, 1], "at_the_highest_saddle": "Nearest to the guest are 1 Zn at 2.52 Å, 1 Se at 2.54 Å, 1 Zn at 2.88 Å and 2 Se at 2.94 to 3.12 Å.", "r2SCAN_top_of_the_lowest_path_found_that_passes_through_A_as_relaxed_eV": 0.77}, "r2SCAN_as_relaxed_by_sites_in_the_supercell_eV": {"64": 0.51, "128": 0.42, "64, for the larger cell's form and saddle": 0.51}, "structures": {"about": "The cells are the host's r²SCAN ones. The atoms are those within 4.5 Å of the guest, in Å from it, as r²SCAN relaxed them. The saddle needn't lie beside the lowest form.", "space_group": "F-43m (216)", "conventional_cell_ang": [[5.666, 0.0, 0.0], [0.0, 5.666, 0.0], [0.0, 0.0, 5.666]], "supercell_ang": [[0.0, 11.332, 11.332], [11.332, 0.0, 11.332], [11.332, 11.332, 0.0]], "lowest_form": ["In 0.00 0.00 0.00", "Zn 1.47 1.47 -1.46", "Se -2.01 1.27 -1.26", "Se 1.27 -2.02 -1.27", "Se 1.27 1.28 2.02", "Se -1.58 -1.58 1.59", "Zn -0.52 2.63 -2.63", "Zn 2.63 -0.51 -2.64", "Zn 2.64 2.65 0.52", "Zn 2.64 -3.24 0.32", "Zn 2.64 -0.31 3.24", "Zn -3.24 -0.32 -2.64", "Zn -0.32 -3.24 -2.64", "Zn -3.24 2.64 0.32", "Zn -0.32 2.64 3.25", "Se 1.14 1.14 -4.01", "Se 1.14 4.01 -1.13", "Se 4.01 1.14 -1.13", "Zn -3.05 -3.05 0.25", "Zn -0.25 -3.05 3.05", "Zn -3.05 -0.24 3.05"], "highest_saddle": ["In 0.00 0.00 0.00", "Zn -2.12 0.64 1.20", "Se 0.27 -2.04 -1.49", "Zn 1.32 0.05 -2.56", "Se 2.41 1.51 -0.74", "Se -0.41 1.86 2.48", "Zn 1.21 -2.96 0.63", "Zn 1.01 3.03 0.78", "Se 2.35 -1.26 2.05", "Se -3.26 1.60 -0.70", "Zn 1.00 0.17 3.60", "Se -0.35 1.50 -3.56", "Zn 3.89 0.10 0.67", "Zn -1.76 2.95 -2.11", "Se -3.19 -1.28 2.13", "Zn -1.87 -2.87 -2.31", "Se -0.37 4.37 -0.70"]}, "warnings_in_any_run_including_those_set_aside": {"cutoff_below_recommended": "The cutoff of 420 eV is below the recommended 500 eV.", "neb_end_point": "The last end point has a residual force of 0.276 eV/Å, so the barrier from this end point is underestimated.", "barrier_in_doubt": "The path is highest at an end point, so it has no barrier, to the accuracy of force_tolerance.", "lost_moment": "An atom or the cell lost its initial magnetic moment."}, "run_times": ["a first look at one charge, with several r²SCAN relaxations side by side, in our DFT code (65 atoms): 742 s on 16 vCPUs (AMD EPYC).", "a stretch of the search, which is many r²SCAN relaxations and elastic bands, in our DFT code, 11 runs (65 to 129 atoms): 2,059 to 7,284 s each on 16 vCPUs (AMD EPYC).", "r²SCAN single point, in our DFT code, 2 runs (65 atoms): 84 to 121 s each on 16 vCPUs (AMD EPYC).", "r²SCAN single point, at the higher cutoff and on the finer mesh, in our DFT code, 4 runs (129 atoms): 189 to 260 s each on 16 vCPUs (AMD EPYC, Intel Xeon).", "relaxations in r²SCAN and then in HSE06, in our DFT code, 3 runs (65 atoms): 293 to 363 s each on 16 vCPUs (AMD EPYC).", "elastic bands in r²SCAN and then in HSE06, with their ends' relaxations, in our DFT code (65 atoms): 1,655 s on 16 vCPUs (AMD EPYC).", "elastic bands in r²SCAN and then in HSE06, with their ends' relaxations, in our DFT code (65 atoms): 1,436 s on 32 vCPUs (AMD EPYC).", "HSE06 single point, in our DFT code (65 atoms): 220 s on 16 vCPUs (AMD EPYC).", "r²SCAN single points that test a closed shell against spin-polarised states, in our DFT code (129 atoms): 494 s on 16 vCPUs (AMD EPYC).", "r²SCAN and HSE06 single points that test a closed shell against spin-polarised states, in our DFT code, 2 runs (65 atoms): 1,128 to 1,799 s each on 16 vCPUs (AMD EPYC)."]}